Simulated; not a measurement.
{"formula": "Ni5O6", "space_group": "C2/m", "property": "phonon spectrum", "method": {"name": "harmonic phonons by finite displacements in r²SCAN+U", "program": "The DFT code for the forces and phonopy 4.13 for the interpolation, with our own scripts for the force constants and sums", "known_error": "In our tests of r²SCAN on magnetic insulators, mostly with a U, the highest optical frequency at Γ, without any longitudinal shift, was typically 1% from the measured one and at worst 35% (17 crystals), and the entropy, which lacks the spins' part, up to 22% too low (4)."}, "notes": ["The force constants are from frozen waves at 6 distinct wavevectors, on a superlattice that is at least 10 Å across.", "Its magnetic state has less symmetry than its space group, as has any distortion that comes with it, which can split modes, and where it makes two kinds of one named point, the softer is listed.", "The LO–TO splitting is from Born charges and ε∞ found by perturbation theory with PBEsol+U, on the crystal as relaxed in PBEsol+U, with a U of 6.2 eV on Ni, so the longitudinal modes and the highest frequency are less sure than the rest.", "The optical frequencies at Γ are without the shift of the longitudinal modes.", "The sums over the modes are given whether or not the crystal survives to each temperature, and leave out anharmonicity, thermal expansion and the spins' part.", "The forces are those of its calculated ferrimagnetic order at 0 K.", "An instability between the calculated wavevectors could be missed, as could a weak one to a uniform strain.", "The Debye temperature is that of a Debye spectrum with the same mean frequency, and can lie far from the usual one, which rests on the sound waves.", "The dispersion's lines are in the reciprocal axes of the conventional cell, and run from Γ up to the wave that doubles the primitive cell. A point with * is interpolated, which is least sure for the lowest branches, and can make a real mode imaginary. At ζ = 0 the longitudinal modes have their shift for that direction.", "Wavevectors q are in the reciprocal axes of the conventional cell. After ≡ comes the shortest equivalent one.", "The remaining notes are on the crystal's structure and ground state.", "In our tests on oxides of divalent Mn or Ni, the gap in r²SCAN with a U was mostly too narrow, by up to 1.8 eV.", "r²SCAN+U can choose the wrong magnetic order, or give one to a crystal that really has none."], "caution": "The crystal's structure or ground state is in some doubt; see the notes after the results.", "values": {"has_imaginary_modes": false, "highest_frequency_cm-1": 611, "optical_frequencies_at_gamma_cm-1": [179, 187, 208, 216, 219, 221, 247, 266, 280, 293, 306, 322, 334, 354, 392, 399, 402, 412, 438, 455, 466, 473, 496, 497, 532, 532, 554, 556, 562, 568], "highest_longitudinal_frequency_at_gamma_cm-1": 591, "frequencies_at_zone_boundary_cm-1": {"q = (0, 0, 1/2)": [107, 110, 149, 157, 186, 190, 211, 218, 232, 250, 254, 273, 280, 292, 313, 335, 377, 388, 406, 414, 418, 427, 438, 469, 484, 488, 519, 526, 549, 552, 552, 560, 603], "q = (1, 0, 0) ≡ (0, 1, 0)": [113, 134, 154, 162, 188, 188, 202, 213, 215, 217, 263, 263, 280, 300, 305, 331, 346, 393, 399, 402, 412, 414, 465, 476, 484, 485, 488, 531, 540, 548, 564, 587, 611], "q = (1/2, 1/2, 0)": [125, 133, 151, 171, 198, 198, 202, 211, 231, 234, 240, 258, 265, 290, 318, 354, 361, 383, 415, 419, 424, 432, 443, 472, 482, 496, 521, 534, 537, 548, 557, 567, 585], "q = (1, 0, 1/2) ≡ (0, 1, 1/2)": [129, 154, 159, 161, 196, 198, 207, 212, 218, 241, 249, 251, 278, 288, 299, 321, 387, 396, 401, 409, 414, 422, 468, 471, 492, 511, 520, 524, 543, 544, 548, 568, 576], "q = (1/2, 1/2, 1/2)": [138, 143, 147, 175, 180, 197, 201, 206, 215, 224, 230, 256, 279, 287, 328, 352, 382, 390, 399, 413, 431, 435, 441, 464, 476, 486, 503, 538, 541, 551, 569, 576, 581]}, "dispersion_cm-1": {"(ζ, 0, 0)": {"ζ = 0": [0, 0, 0, 180, 187, 208, 216, 219, 221, 247, 266, 280, 293, 313, 322, 354, 363, 392, 399, 402, 412, 445, 455, 473, 481, 496, 497, 532, 533, 554, 562, 568, 586], "ζ = 1/2*": [120, 126, 164, 169, 189, 194, 209, 217, 217, 220, 245, 273, 278, 300, 303, 356, 362, 384, 408, 416, 420, 440, 443, 470, 495, 504, 512, 526, 533, 545, 552, 570, 594], "ζ = 1": [113, 134, 154, 162, 188, 188, 202, 213, 215, 217, 263, 263, 280, 300, 305, 331, 346, 393, 399, 402, 412, 414, 465, 476, 484, 485, 488, 531, 540, 548, 564, 587, 611]}, "(0, ζ, 0)": {"ζ = 0": [0, 0, 0, 179, 187, 209, 216, 219, 221, 247, 266, 290, 293, 306, 322, 334, 354, 392, 399, 402, 412, 438, 455, 466, 473, 497, 497, 532, 553, 556, 559, 563, 591], "ζ = 1/2*": [65, 77, 134, 168, 186, 200, 204, 215, 229, 247, 248, 257, 298, 304, 318, 332, 359, 372, 395, 413, 422, 422, 458, 465, 473, 491, 496, 540, 551, 554, 555, 575, 600], "ζ = 1": [113, 134, 154, 162, 188, 188, 202, 213, 215, 217, 263, 263, 280, 300, 305, 331, 346, 393, 399, 402, 412, 414, 465, 476, 484, 485, 488, 531, 540, 548, 564, 587, 611]}, "(0, 0, ζ)": {"ζ = 0": [0, 0, 0, 179, 187, 208, 218, 219, 221, 247, 266, 280, 293, 312, 322, 354, 358, 392, 399, 402, 412, 438, 455, 473, 477, 496, 497, 532, 533, 554, 562, 568, 584], "ζ = 1/4*": [62, 68, 116, 173, 179, 200, 205, 224, 232, 235, 270, 285, 291, 295, 317, 342, 372, 390, 396, 404, 419, 437, 442, 471, 481, 492, 509, 527, 544, 552, 559, 562, 595], "ζ = 1/2": [107, 110, 149, 157, 186, 190, 211, 218, 232, 250, 254, 273, 280, 292, 313, 335, 377, 388, 406, 414, 418, 427, 438, 469, 484, 488, 519, 526, 549, 552, 552, 560, 603]}}, "density_of_states": {"bin_width_cm-1": 40, "percent_of_modes": [0, 1, 2, 5, 10, 11, 8, 7, 3, 7, 11, 8, 7, 11, 7, 0]}, "mean_frequency_cm-1": 355, "mean_frequency_by_element_cm-1": {"Ni": 255, "O": 439}, "debye_temperature_of_the_mean_frequency_K": 681, "widest_gap_cm-1": 0, "zero_point_energy_meV_per_atom": 66.0, "vibrational_free_energy_meV_per_atom": {"50 K": 66, "100 K": 65, "200 K": 58, "298 K": 44, "600 K": -36, "1000 K": -197}, "vibrational_entropy_J_per_K_mol_atoms": {"50 K": 0.5, "100 K": 3.0, "200 K": 10.4, "298 K": 17.3, "600 K": 32.4, "1000 K": 44.6}, "isochoric_heat_capacity_J_per_K_mol_atoms": {"50 K": 1.5, "100 K": 6.5, "200 K": 15.0, "298 K": 19.3, "600 K": 23.3, "1000 K": 24.3}, "isochoric_specific_heat_at_298_K_J_per_g_K": 0.545, "mean_on_site_force_constant_N_per_m": {"Ni": 272, "O": 193}, "rms_displacement_along_one_axis_at_298_K_Å": {"Ni": 0.061, "O": 0.07}, "rms_displacement_along_one_axis_at_0_K_Å": {"Ni": 0.037, "O": 0.052}, "rms_displacement_by_axis_at_298_K_Å": {"Ni": {"a": 0.063, "b": 0.06, "c": 0.063}, "O": {"a": 0.072, "b": 0.068, "c": 0.072}}}, "structure": {"cell": {"a": 5.126, "b": 8.653, "c": 5.108, "beta": 111.01}, "sites": [["Ni", "2a", 0, 0, 0], ["Ni", "4g", 0, 0.3393, 0], ["Ni", "4h", 0, 0.1694, 0.5], ["O", "4i", 0.2571, 0, 0.7788], ["O", "8j", 0.2215, 0.1848, 0.2335]], "relaxed_in": "r²SCAN+U (U = 2.4 eV on Ni)", "starting_structure": "a calculated one from the Materials Project"}, "ground_state": {"method": "r²SCAN+U", "program": "dft", "energy_above_hull_meV_per_atom": 55, "magnetic_order": "ferrimagnetic", "kind_of_order_is_decided_in_this_method": false}, "notes_on_the_results": {"notes": ["The zone's boundary is listed only where a wave doubles the cell. The softest mode there has 70% of its kinetic energy on Ni and 30% on O, and moves the atoms mostly along b.", "The spectrum has no gap wider than 6 cm⁻¹.", "The remaining notes are on the crystal's structure and ground state.", "The magnetic order is undecided, since most of the net moment is that of Ni spins, alone or in chains or layers, on which the other spins' couplings largely cancel, and no order was obtained that differs only in that these alternate."]}, "run_times": {"this_property": ["r²SCAN+U single point, 158 runs (spin-polarised): from 29 s (11 atoms, 8×8×8 k-mesh) to 3.2 min (22 atoms, 256 k-points) on 16 vCPUs, summing to 3.4 h.", "PBEsol+U single point, 5 runs (11 atoms, spin-polarised): from 11 s (60 k-points, light settings) to 37 s (360 k-points) on 4 vCPUs (AMD EPYC), summing to 91 s.", "PBEsol+U single point (11 atoms, 8×8×8 k-mesh, spin-polarised): 19 s on 16 vCPUs (AMD EPYC).", "PBEsol+U search for the lowest filling of the orbitals, 2 runs (11 atoms, 3×3×3 k-mesh, spin-polarised, light settings): 9 to 11 s each on 4 vCPUs (AMD EPYC).", "PBEsol+U relaxation (11 atoms, 192 k-points, spin-polarised, 7 steps): 20 s on 16 vCPUs (AMD EPYC).", "PBEsol+U single point with band energies, 2 runs (11 atoms, 360 k-points, spin-polarised): 14 s (bands at 50 k-points) and 30 s (bands at 369 k-points) on 16 vCPUs (AMD EPYC).", "PBEsol+U single point with band energies (11 atoms, 360 k-points, bands at 10 k-points, spin-polarised): 31 s on 4 vCPUs (AMD EPYC).", "PBEsol+U DFPT permittivity and Born charges with their ground state (11 atoms, 360 k-points, 1,440-point k-mesh for the field's response in a reduced basis, spin-polarised): 31 min on 32 vCPUs (AMD EPYC).", "phonopy, phonon spectrum and thermal properties from given force constants (11 atoms): 14 s on 4 vCPUs (Intel Xeon).", "phonopy, phonon density of states from given force constants (11 atoms): 6 s on 4 vCPUs (Intel Xeon).", "phonopy, phonon dispersion from given force constants (11 atoms): 2 s on 4 vCPUs (Intel Xeon).", "Together these used 72 vCPU-hours."]}}